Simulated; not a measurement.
{"formula": "Sc2HfPd", "space_group": "P4/mmm", "property": "relaxed structure and formation energy", "method": {"name": "r²SCAN", "program": "dft", "known_error": "On alloys and other crystals with few anions or none in our tests, it missed measured formation enthalpies by 0.05 eV per atom and volumes by 1.5% on average. Its competing phases and elements may have used any of our builds. Put on one zero, their energies agreed within 0.13 meV per atom in nine of ten, but about one magnetic run in fifty ended in another state."}, "notes": ["A learned potential took the relaxation's first steps, and DFT finished it. No distortion of lower symmetry was looked for, except any that an order of spins or orbitals brings, so the crystal may be unstable against one.", "The values with spin–orbit coupling rest on a further run, with no atom moved and the spins started along c. All the others leave it out.", "The hull is built from a list of measured and predicted phases of these elements, in the same method. Most of those were relaxed by a learned potential and then loosely by DFT, which in a few left the potential's cell as it was.", "In our tests the cohesive energies of 22 transition metals missed by 0.4 eV per atom on average, and a compound carries its elements' errors in proportion.", "The states at the Fermi level are averaged over about 0.1 eV.", "The formation energy is relative to hcp Sc (ferromagnetic in r²SCAN, unlike the real metal; the moments lower that metal by about 40 meV per Sc atom), hcp Hf and fcc Pd (ferromagnetic in r²SCAN, unlike the real metal; the moments lower that metal by about 10 meV per Pd atom).", "Our list of phases has no other structure of this formula, so none was compared."], "caution": "Some of these results are doubtful; see the notes after them.", "structure": {"cell": {"a": 3.293, "c": 7.534}, "sites": [["Sc", "2g", 0, 0, 0.2844], ["Hf", "1c", 0.5, 0.5, 0], ["Pd", "1d", 0.5, 0.5, 0.5]], "relaxed_in": "r²SCAN", "before_relaxation": {"source": "a calculated one from the Alexandria database", "space_group": "P4/mmm", "cell": {"a": 3.3, "c": 7.53}, "sites": [["Sc", "2g", 0, 0, 0.2814], ["Hf", "1c", 0.5, 0.5, 0], ["Pd", "1d", 0.5, 0.5, 0.5]]}}, "values": {"formation_energy_eV_per_atom": -0.4, "energy_above_hull_meV_per_atom": 96, "cohesive_energy_eV_per_atom": 5.03, "band_gap_eV": 0.0, "states_at_fermi_level_per_eV_per_atom": 0.83, "unenhanced_sommerfeld_coefficient_mJ_per_K2_per_mol_of_atoms": 1.95, "density_g_per_cm3": 7.62, "volume_Å3_per_atom": 20.43, "magnetic_order": "antiferromagnetic", "kind_of_order_is_decided_in_this_method": true, "net_moment_μB_per_formula_unit": 0.0, "formation_energy_with_spin_orbit_eV_per_atom": -0.403, "band_gap_with_spin_orbit_eV": 0.0, "states_at_fermi_level_with_spin_orbit_per_eV_per_atom": 0.85, "dimensions_of_bonding": 3, "is_polar": false, "nearest_neighbours_Å": {"Sc–Pd": 2.84, "Sc–Hf": 3.16}, "neighbours": {"Sc": "4 Pd at 2.84 Å, 4 Hf at 3.16 Å and 5 Sc (1 at 3.25 and 4 at 3.29 Å)", "Hf": "8 Sc at 3.16 Å and 4 Hf at 3.29 Å", "Pd": "8 Sc at 2.84 Å and 4 Pd at 3.29 Å"}, "shortest_distances_of_other_pairs_Å": {"Hf–Pd": 3.77}, "lowest_mixture_of_other_formulas": [{"formula": "Sc2Pd", "space_group": "Fd-3m", "share_of_atoms": 0.75, "formation_energy_eV_per_atom": -0.662, "structure_is_from": "the Materials Project"}, {"formula": "Hf", "share_of_atoms": 0.25}], "energy_above_that_mixture_meV_per_atom": 96}, "notes_on_the_results": {"notes": ["Only some starts reach its moments, and DFT often gives such a metal moments that the real one lacks, so this one's may not be real."]}, "run_times": {"relaxation_and_ground_state": ["The learned potential PET-MAD, first guess at the structure, which DFT may not use (4 atoms): 13 s on 4 vCPUs (Intel Xeon).", "r²SCAN single point, 19 runs: from 6 s (4 atoms, 384 k-points, light settings) to 28 s (8 atoms, 256 k-points, spin-polarised, light settings) on 4 vCPUs (AMD EPYC), summing to 4.1 min.", "r²SCAN single point (8 atoms, 1,200 k-points, spin-polarised): 27 s on 16 vCPUs (AMD EPYC).", "r²SCAN relaxation, 2 runs (4 atoms, 486 k-points): 10 s (2 steps) and 13 s (5 steps) on 4 vCPUs (AMD EPYC).", "r²SCAN relaxation (4 atoms, 2,400 k-points, 4 steps): 11 s on 16 vCPUs (AMD EPYC).", "r²SCAN single point with band energies (8 atoms, 1,200 k-points, bands at 128 k-points, spin-polarised): 24 s on 16 vCPUs (AMD EPYC).", "r²SCAN single point with density of states (8 atoms, 147 k-points, 1,176-point k-mesh for the density of states, spin-polarised): 13 s on 16 vCPUs (AMD EPYC).", "r²SCAN+SOC single point with density of states (8 atoms, 147 k-points, 1,176-point k-mesh for the density of states): 34 s on 16 vCPUs (AMD EPYC).", "Together these used 48 vCPU-minutes."]}}